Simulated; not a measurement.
{"formula": "Hf2TiPd9", "space_group": "P4/mmm", "property": "electric field gradients and quadrupole couplings", "method": {"name": "r²SCAN", "program": "our DFT code", "known_error": "In our tests on 74 crystals, none a known magnet or with a U, 83 quadrupole couplings lay typically 10% from the measured ones, but small ones can be far off, and in four salts with nearly degenerate d orbitals Fe's Mössbauer splittings were mostly 1.6 to 3 times too large."}, "notes": ["The gradients are for atoms at rest. Vzz is the tensor's principal value of largest size. A coupling is the size of eQVzz/h, for the isotope's tabulated quadrupole moment Q (Stone, IAEA, INDC(NDS)-0833, 2021). A site's number counts its element's sites in the structure's order.", "Spin–orbit coupling is left out, which can move the gradients at and beside Hf. In our tests it moved some heavy elements' by next to nothing, and Bi's in Bi₂Se₃ by over half.", "At Pd1, Pd2, Pd3 and Pd4, a coarser mesh of k-points may change the gradient by up to a quarter, or by 0.04 × 10²¹ V/m² where it is small.", "The gradients are those of the magnetic state, whose order, uneven filling of the orbitals or slight distortion can give a site a gradient or an asymmetry that the structure's symmetry forbids. Where it makes a site's atoms differ, the largest is given. An NQR line leaves out the hyperfine field of that order, which would split it."], "caution": "Some of these results are doubtful; see the notes after them.", "values": {"sites": {"Hf": {"Vzz_1e21_V_per_m2": null}, "Ti": {"Vzz_1e21_V_per_m2": 1.72, "asymmetry": 0.0, "Vzz_axis": "along c", "isotope": "49Ti", "quadrupole_coupling_size_MHz": 10.3, "highest_NQR_line_MHz": 2.21}, "Pd1": {"Vzz_1e21_V_per_m2": -6.98, "asymmetry": 0.0, "isotope": "105Pd", "quadrupole_coupling_size_MHz": 111, "highest_NQR_line_MHz": 33.4}, "Pd2": {"Vzz_1e21_V_per_m2": -9.57, "asymmetry": 0.07, "isotope": "105Pd", "quadrupole_coupling_size_MHz": 153, "highest_NQR_line_MHz": 45.8}, "Pd3": {"Vzz_1e21_V_per_m2": -9.95, "asymmetry": 0.0, "isotope": "105Pd", "quadrupole_coupling_size_MHz": 159, "highest_NQR_line_MHz": 47.7}, "Pd4": {"Vzz_1e21_V_per_m2": -9.17, "asymmetry": 0.04, "isotope": "105Pd", "quadrupole_coupling_size_MHz": 146, "highest_NQR_line_MHz": 43.9}}}, "structure": {"cell": {"a": 3.954, "c": 11.85}, "sites": [["Hf", "2g", 0, 0, 0.3299], ["Ti", "1a", 0, 0, 0], ["Pd", "1c", 0.5, 0.5, 0], ["Pd", "2e", 0, 0.5, 0.5], ["Pd", "2h", 0.5, 0.5, 0.3317], ["Pd", "4i", 0, 0.5, 0.1627]], "relaxed_in": "r²SCAN", "starting_structure": "a calculated one from the Alexandria database"}, "ground_state": {"method": "r²SCAN", "program": "our DFT code", "energy_above_hull_meV_per_atom": 12, "magnetic_order": "ferromagnetic", "kind_of_order_is_decided_in_this_method": false}, "notes_on_the_results": {"notes": ["In 10²¹ V/m², Vzz comes out as −0.34 (asymmetry 0.00) at Hf. That isn't given as a value, since it changes much with the k-points.", "The gradient at Pd1, Pd2, Pd3 and Pd4 is what is left of large parts that cancel. In our repeats of gradients over 0.3 × 10²¹ V/m² that passed our other checks, our DFT code's and VASP's sizes differed by over a quarter at 3 of 36 sites of Pd and 12 of 55 of Pt.", "The remaining notes are on the crystal's structure and ground state.", "The magnetic order is undecided, since the lowest states are too close to rank with confidence. DFT often gives a metal weak moments that the real one lacks, so this one's may not be real."]}, "run_times": {"this_property": ["Our DFT code, r²SCAN single point with electric field gradients, 2 runs (12 atoms, spin-polarised): 32 s (486 k-points) and 43 s (1,014 k-points) on 16 vCPUs (AMD EPYC)."]}}